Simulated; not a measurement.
{"formula": "KLiAgPS4", "space_group": "I-4", "property": "relaxed structure and formation energy", "method": {"name": "r²SCAN", "program": "dft", "known_error": "On compounds other than oxides and halides in our tests, it missed measured formation enthalpies by 0.06 eV per atom and volumes by 1.6% on average. Its competing phases and elements may have used any of our builds. Put on one zero, their energies agreed within 0.13 meV per atom in nine of ten, but about one magnetic run in fifty ended in another state."}, "notes": ["A learned potential took the relaxation's first steps, and DFT finished it. No distortion of lower symmetry was looked for, except any that an order of spins or orbitals brings, so the crystal may be unstable against one.", "The hull is built from a list of measured and predicted phases of these elements, in the same method. Most of those were relaxed by a learned potential and then loosely by DFT, which in a few left the potential's cell as it was.", "In our tests the cohesive energies of 22 transition metals missed by 0.4 eV per atom on average, and a compound carries its elements' errors in proportion.", "Our list of phases has no other structure of this formula, so none was compared.", "r²SCAN puts Cu's and Ag's filled d levels too high, so such a compound's gap is typically 0.6 to 1.1 eV too narrow, and can close."], "values": {"formation_energy_eV_per_atom": -0.867, "energy_above_hull_meV_per_atom": 0, "cohesive_energy_eV_per_atom": 3.43, "band_gap_eV": 2.23, "gap_is_direct": true, "least_direct_gap_eV": 2.23, "density_g_per_cm3": 2.95, "volume_Å3_per_atom": 22.01, "magnetic_order": "none", "dimensions_of_bonding": 3, "is_polar": false, "nearest_neighbours_Å": {"P–S": 2.05, "Li–S": 2.5, "Ag–S": 2.61, "K–S": 3.17}, "neighbours": {"K": "8 S (4 at 3.17 and 4 at 3.39 Å) [KS₈ triangular dodecahedron]", "Li": "4 S at 2.50 Å [LiS₄, with angles of 97 and 139°]", "Ag": "4 S at 2.61 Å [AgS₄, with angles of 97 and 140°]", "P": "4 S at 2.05 Å", "S": "1 P at 2.05 Å, 1 Li at 2.50 Å, 1 Ag at 2.61 Å and 2 K at 3.17 and 3.39 Å"}, "shortest_distances_of_other_pairs_Å": {"K–Li": 3.86, "K–Ag": 3.86}, "lowest_mixture_of_other_formulas": [{"formula": "KAg2PS4", "space_group": "I-42m", "share_of_atoms": 0.5, "formation_energy_eV_per_atom": -0.598, "structure_is_from": "the Materials Project"}, {"formula": "KLi2PS4", "space_group": "I-42m", "share_of_atoms": 0.5, "formation_energy_eV_per_atom": -1.133, "structure_is_from": "Alexandria"}], "energy_above_that_mixture_meV_per_atom": -1}, "structure": {"cell": {"a": 6.55, "c": 8.207}, "sites": [["K", "2a", 0, 0, 0], ["Li", "2c", 0, 0.5, 0.25], ["Ag", "2d", 0, 0.5, 0.75], ["P", "2b", 0, 0, 0.5], ["S", "8g", 0.176, 0.1887, 0.3579]], "relaxed_in": "r²SCAN", "before_relaxation": {"source": "a calculated one from the Open Quantum Materials Database", "space_group": "I-4", "cell": {"a": 6.569, "c": 8.27}, "sites": [["K", "2a", 0, 0, 0], ["Li", "2c", 0, 0.5, 0.25], ["Ag", "2d", 0, 0.5, 0.75], ["P", "2b", 0, 0, 0.5], ["S", "8g", 0.1766, 0.1881, 0.3582]]}}, "notes_on_the_results": {"notes": ["Through its 4 S, Li shares corners with 4 Ag and 4 P. Through its 4 S, Ag shares corners with 4 Li and 4 P. Through its 4 S, P shares corners with 4 Li and 4 Ag. That count leaves out K.", "The formation energy is relative to bcc K, bcc Li, fcc Ag, black P (measured enthalpies usually start from red P or else from white P, which lies higher) and orthorhombic S₈.", "No moments survive from a start with parallel spins.", "The band gap is direct, at the zone-boundary point k = (0, 0, 1). Here k is in the reciprocal axes of the conventional cell."]}, "run_times": {"relaxation_and_ground_state": ["The learned potential PET-MAD, first guess at the structure, which DFT may not use (8 atoms): 12 s on 4 vCPUs (Intel Xeon).", "r²SCAN single point, 2 runs (8 atoms): 17 s (6×6×6 k-mesh) and 18 s (4×4×4 k-mesh, spin-polarised) on 4 vCPUs (Intel Xeon).", "r²SCAN relaxation (8 atoms, 4×4×4 k-mesh, 5 steps): 10 s on 4 vCPUs (AMD EPYC).", "r²SCAN single point with band energies, 3 runs (8 atoms, 4×4×4 k-mesh): from 8 s (bands at 15 k-points) to 21 s (bands at 75 k-points) on 4 vCPUs, summing to 39 s.", "Together these used 6.4 vCPU-minutes."]}}